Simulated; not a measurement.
{"formula": "Sr4AsS2", "space_group": "Cmcm", "property": "relaxed structure and formation energy", "method": {"name": "r²SCAN+rVV10", "program": "dft", "known_error": "On compounds with a large volume per atom in our tests, it missed measured formation enthalpies by 0.06 eV per atom and volumes by 1.7% on average. Its competing phases and elements may have used any of our builds. Put on one zero, their energies agreed within 0.13 meV per atom in nine of ten, but about one magnetic run in fifty ended in another state."}, "notes": ["A learned potential took the relaxation's first steps, and DFT finished it. No distortion of lower symmetry was looked for, except any that an order of spins or orbitals brings, so the crystal may be unstable against one.", "A label such as Sr1 counts that element's sites, in the structure's order.", "The formation energy is relative to fcc Sr (ferromagnetic in r²SCAN+rVV10, unlike the real metal; the moments lower that metal by about 8 meV per Sr atom), grey As and orthorhombic S₈.", "Our list of phases has no other structure of this formula, so none was compared.", "Its gap is called direct or indirect in the zone of the magnetic cell, which is twice as large as the crystal's primitive cell and folds its bands.", "r²SCAN+rVV10 can choose the wrong magnetic order, or give one to a crystal that really has none."], "values": {"formation_energy_eV_per_atom": -1.844, "energy_above_hull_meV_per_atom": 71, "cohesive_energy_eV_per_atom": 4.27, "band_gap_eV": 0.39, "gap_is_direct": false, "least_direct_gap_eV": 0.41, "density_g_per_cm3": 3.78, "volume_Å3_per_atom": 30.68, "magnetic_order": "antiferromagnetic", "kind_of_order_is_decided_in_this_method": true, "net_moment_μB_per_formula_unit": 0.0, "dimensions_of_bonding": 3, "is_polar": false, "nearest_neighbours_Å": {"Sr–S": 2.92, "Sr–As": 3.13}, "neighbours": {"Sr1": "4 S at 2.96 Å and 2 As at 3.91 Å [SrS₄As₂ octahedron, uneven bonds, angles 87 to 93°]", "Sr2": "2 S at 3.00 Å and 2 As at 3.13 Å [SrS₂As₂, with angles of 87, 107 and 133°]", "Sr3": "3 S (1 at 2.92 and 2 at 3.06 Å) and 2 As at 3.21 Å [SrS₃As₂ square pyramid]", "As": "8 Sr (2 at 3.13, 4 at 3.21 and 2 at 3.91 Å)", "S": "6 Sr at 2.92 to 3.06 Å"}, "shortest_distances_of_other_pairs_Å": {"Sr–Sr": 3.56}, "lowest_mixture_of_other_formulas": [{"formula": "SrS", "space_group": "Fm-3m", "share_of_atoms": 0.571, "formation_energy_eV_per_atom": -2.489, "structure_is_from": "the Materials Project"}, {"formula": "Sr5As3", "space_group": "P6_3/mcm", "share_of_atoms": 0.381, "formation_energy_eV_per_atom": -1.293, "structure_is_from": "the Materials Project"}, {"formula": "Sr", "share_of_atoms": 0.048}], "energy_above_that_mixture_meV_per_atom": 71}, "structure": {"cell": {"a": 4.317, "b": 13.923, "c": 14.295}, "sites": [["Sr", "4a", 0, 0, 0], ["Sr", "4c", 0, 0.4516, 0.25], ["Sr", "8f", 0, 0.2721, 0.6255], ["As", "4c", 0, 0.1145, 0.25], ["S", "8f", 0, 0.3664, 0.057]], "relaxed_in": "r²SCAN+rVV10", "before_relaxation": {"source": "a calculated one from the Alexandria database", "space_group": "Cmcm", "cell": {"a": 4.345, "b": 14.045, "c": 14.434}, "sites": [["Sr", "4a", 0, 0, 0], ["Sr", "4c", 0, 0.4531, 0.25], ["Sr", "8f", 0, 0.272, 0.6246], ["As", "4c", 0, 0.1154, 0.25], ["S", "8f", 0, 0.3669, 0.0574]]}}, "notes_on_the_results": {"notes": ["The hull is built from a list of measured and predicted phases of these elements, in the same method. Most of those were relaxed by a learned potential and then loosely by DFT, which in a few left the potential's cell as it was. Unlike the crystal, the competing phases and elements weren't searched for opposed orders of spins that no one atom holds, which could lower some of them.", "Through its 2 As and 4 S, Sr1 shares edges with 12 Sr, and corners with 10 Sr (Sr–S/As–Sr 132 to 177°). Through its 2 As and 2 S, Sr2 shares edges with 6 Sr, and corners with 12 Sr (Sr–S/As–Sr 87 to 177°). Through its 2 As and 3 S, Sr3 shares edges with 9 Sr, and corners with 11 Sr (Sr–S/As–Sr 87 to 177°).", "Each spin is spread over several atoms or lies between them. The spin density's absolute value adds up to 0.89 μB per formula unit, and the moments within atomic spheres, without their signs, to 0.16. The state that counts as parallel spins has a net moment of 1.00 μB per formula unit."]}, "run_times": {"relaxation_and_ground_state": ["The learned potential PET-MAD, first guess at the structure, which DFT may not use (14 atoms): 13 s on 4 vCPUs (AMD EPYC).", "r²SCAN+rVV10 single point, 2 runs (14 atoms): 24 s (80 k-points, light settings) and 29 s (24 k-points, spin-polarised) on 4 vCPUs (Intel Xeon).", "r²SCAN+rVV10 single point, 11 runs: from 8 s (14 atoms, 80 k-points, spin-polarised, light settings) to 32 s (14 atoms, 216 k-points, spin-polarised) on 16 vCPUs (Intel Xeon), summing to 3.1 min.", "r²SCAN+rVV10 relaxation, 2 runs (14 atoms, 96 k-points, 5 steps): 28 s and 31 s (spin-polarised) on 16 vCPUs (Intel Xeon).", "r²SCAN+rVV10 single point, 24 runs (spin-polarised): from 24 s (14 atoms, 48 k-points, light settings) to 4.9 min (28 atoms, 108 k-points) on 4 vCPUs (Intel Xeon), summing to 43 min.", "r²SCAN+rVV10 single point, 2 runs (28 atoms, 160 k-points, spin-polarised): 3.5 to 4.3 min each on 16 vCPUs (Intel Xeon).", "r²SCAN+rVV10 single point with band energies, 2 runs (28 atoms, 108 k-points, spin-polarised): 88 s (bands at 67 k-points) and 3.9 min (bands at 15 k-points) on 16 vCPUs (Intel Xeon).", "Together these used 7.5 vCPU-hours."]}}